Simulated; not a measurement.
{"formula": "Y2NiAs2", "space_group": "P6_3/mmc", "property": "electric field gradients and quadrupole couplings", "method": {"name": "r²SCAN", "program": "our DFT code", "known_error": "In our tests on 74 crystals, 83 quadrupole couplings of various elements lay typically 10% from the measured ones, and within 25% four times in five, though small ones can be far off."}, "notes": ["The gradients are for atoms at rest. Vzz is the tensor's principal value of largest size. A coupling is the size of eQVzz/h, for the isotope's tabulated quadrupole moment Q (Stone, IAEA, INDC(NDS)-0833, 2021). A site's number counts its element's sites in the structure's order.", "The gradient at Ni is less sure than the known error says. In our repeats of gradients over 0.3 × 10²¹ V/m² that passed our other checks, our DFT code's and VASP's sizes differed by over a quarter at 17 of 48 sites of Ni and 12 of 44 of Ir, against 4% of all others."], "caution": "Some of these results are doubtful; see the notes after them.", "structure": {"cell": {"a": 4.079, "c": 14.317}, "sites": [["Y", "4f", "1/3", "2/3", 0.6173], ["Ni", "2b", 0, 0, 0.25], ["As", "2a", 0, 0, 0], ["As", "2c", "1/3", "2/3", 0.25]], "relaxed_in": "r²SCAN", "starting_structure": "a calculated one from the Open Quantum Materials Database"}, "values": {"sites": {"Y": {"Vzz_1e21_V_per_m2": -0.71, "asymmetry": 0.0}, "Ni": {"Vzz_1e21_V_per_m2": 3.56, "asymmetry": 0.0, "isotope": "61Ni", "quadrupole_coupling_size_MHz": 14.0, "highest_NQR_line_MHz": 6.98}, "As1": {"Vzz_1e21_V_per_m2": 3.07, "asymmetry": 0.0, "Vzz_axis": "along c", "isotope": "75As", "quadrupole_coupling_size_MHz": 23.1, "highest_NQR_line_MHz": 11.5}, "As2": {"Vzz_1e21_V_per_m2": -3.94, "asymmetry": 0.0, "Vzz_axis": "along c", "isotope": "75As", "quadrupole_coupling_size_MHz": 29.6, "highest_NQR_line_MHz": 14.8}}}, "ground_state": {"method": "r²SCAN", "program": "our DFT code", "energy_above_hull_meV_per_atom": 36, "magnetic_order": "none"}, "notes_on_the_results": {"notes": ["By Löwdin's projections, As1's p orbital along the axis of Vzz holds 1.34 electrons, and the two across it 1.37 each on average; As2's p orbital along the axis of Vzz holds 1.42 electrons, and the two across it 1.33 each on average. These counts move charge from anions to cations, so they compare only between sites with like neighbours, and to about 0.03 electron. In our tests an imbalance of under 0.2 electron followed the gradient poorly.", "At Y and Ni, a coarser mesh of k-points may change the gradient by up to a quarter, or by 0.04 × 10²¹ V/m² where it is small."]}, "run_times": {"this_property": ["Our DFT code, r²SCAN single point with electric field gradients, 2 runs (10 atoms): 12 s (1,280 k-points) and 18 s (2,400 k-points) on 16 vCPUs (AMD EPYC).", "Our DFT code, r²SCAN single point (10 atoms, 576 k-points): 19 s on 4 vCPUs (AMD EPYC).", "Together these used 9.3 vCPU-minutes."]}}